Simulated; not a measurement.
{"formula": "GaSnS3", "space_group": "P2_1", "property": "Bader charges", "method": {"name": "r²SCAN+rVV10, with Bader's analysis of the density", "program": "our DFT code", "known_error": "In our tests on over 100 crystals, our DFT code's and VASP's mean charges of an element differed by 0.01 e in the median, and by about 0.3 e at most, in perchlorates, where our DFT code's match a calculation with all the electrons."}, "notes": ["Sites are numbered by element in the order of the structure's list, and are given only where an element's atoms differ by 0.05 e or more.", "A Bader charge is not an oxidation state: in a salt it's usually smaller, and in an alloy it also counts how the atoms share the space.", "Our own script averages the atoms' charges, and gives any maximum of the density on a bond between two like atoms of a non-metal or metalloid to those atoms.", "Electrons between the atoms, as in an electride, count as an atom's unless the density has a maximum there.", "The values leave out spin–orbit coupling."], "structure": {"cell": {"a": 3.724, "b": 6.299, "c": 9.87, "beta": 97.49}, "sites": [["Ga", "2a", 0.0755, 0, 0.2341], ["Sn", "2a", 0.3955, 0.9446, 0.6663], ["S", "2a", 0.0653, 0.648, 0.1963], ["S", "2a", 0.127, 0.1717, 0.4437], ["S", "2a", 0.4613, 0.6511, 0.8678]], "relaxed_in": "r²SCAN+rVV10", "starting_structure": "a calculated one from the Alexandria database"}, "values": {"mean_charges_e": {"Ga": 1.3, "Sn": 1.36, "S": -0.88}, "charges_of_unlike_sites_e": {"S1": -0.86, "S2": -0.92, "S3": -0.86}, "mean_basin_volumes_Å3": {"Ga": 12.9, "Sn": 17.9, "S": 28.0}}, "ground_state": {"method": "r²SCAN+rVV10", "program": "our DFT code", "energy_above_hull_meV_per_atom": 95, "magnetic_order": "none"}, "run_times": {"this_property": ["Our DFT code, r²SCAN+rVV10 single point with Bader charges (10 atoms, 400 k-points): 19 s on 16 vCPUs (AMD EPYC)."]}}